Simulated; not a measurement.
{"series": "Ions by the loss of Cl from MCl4Br, in the gas", "what_changes": "the central atom, M", "about": "These values are gathered from the members' own records, and the series may have further members that aren't given here. A pair of members is compared in the methods that have both. The methods disagree on it if two put it in opposite orders, each by more than any stated margin, and it's otherwise too close to tell if one is within that margin. Signs are counted likewise. A percentage is null where the mean size is within the margin. Agreement between methods doesn't show that they're right.", "quantities": [{"quantity": "the threshold at 0 K of dissociative attachment, with the electron on what is lost, in eV", "methods_and_checks": ["A threshold is the least energy that an electron has to bring for the parts at rest, with no barrier or resonance calculated, and a negative one means that the step gives out energy. Single points in PySCF, in a triple-zeta basis with diffuse functions (quadruple zeta for CCSD(T)), on ωB97X-D3(BJ) structures, with a shared spin–orbit shift and, unless the value is vertical, zero-point energy. A member may never have been made. Each ion has the lowest form that any start reached. Other isomers weren't searched for, and may lie lower. Thresholds of attachment aren't checked against measurements."], "members": [{"member": "e⁻ + TaCl4Br → TaCl3Br + Cl⁻", "ωB97M-V": -0.09, "PBE0-D3(BJ)": 0.09, "r²SCAN-D4": 0.18, "B2GP-PLYP-D3(BJ)": 0.2, "CCSD(T)": 0.05}, {"member": "e⁻ + MoCl4Br → MoCl3Br + Cl⁻", "ωB97M-V": -1.9, "PBE0-D3(BJ)": -1.66, "r²SCAN-D4": -1.49, "B2GP-PLYP-D3(BJ)": -1.47, "CCSD(T)": -1.66}, {"member": "e⁻ + WCl4Br → WCl3Br + Cl⁻", "ωB97M-V": -0.96, "PBE0-D3(BJ)": -0.75, "r²SCAN-D4": -0.67, "B2GP-PLYP-D3(BJ)": -0.64, "CCSD(T)": -0.81}], "agreement": {"margin": 0.05, "all methods": {"on_each_member's_sign": {"agree": 2, "disagree": 1}, "on_each_pair's_order": {"agree": 3, "disagree": 0}}, "PBE0-D3(BJ) against ωB97M-V": {"on_each_member's_sign": {"agree": 2, "disagree": 1}, "on_each_pair's_order": {"agree": 3, "disagree": 0}, "mean_difference": 0.21, "mean_absolute_difference_as_percent_of_the_mean_size": 21.4, "mean_absolute_difference_in_changes_between_members_as_percent_of_their_mean_size": 3.3}, "r²SCAN-D4 against ωB97M-V": {"on_each_member's_sign": {"agree": 2, "disagree": 1}, "on_each_pair's_order": {"agree": 3, "disagree": 0}, "mean_difference": 0.323, "mean_absolute_difference_as_percent_of_the_mean_size": 32.9, "mean_absolute_difference_in_changes_between_members_as_percent_of_their_mean_size": 7.7}, "B2GP-PLYP-D3(BJ) against ωB97M-V": {"on_each_member's_sign": {"agree": 2, "disagree": 1}, "on_each_pair's_order": {"agree": 3, "disagree": 0}, "mean_difference": 0.347, "mean_absolute_difference_as_percent_of_the_mean_size": 35.3, "mean_absolute_difference_in_changes_between_members_as_percent_of_their_mean_size": 7.7}, "CCSD(T) against ωB97M-V": {"on_each_member's_sign": {"agree": 2, "disagree": 0, "too_close_to_tell": 1}, "on_each_pair's_order": {"agree": 3, "disagree": 0}, "mean_difference": 0.177, "mean_absolute_difference_as_percent_of_the_mean_size": 18.0, "mean_absolute_difference_in_changes_between_members_as_percent_of_their_mean_size": 5.5}}}, {"quantity": "the threshold at 0 K of dissociative ionisation, in eV", "methods_and_checks": ["A threshold is the least energy that an electron has to bring for the parts at rest, with no barrier or resonance calculated, and a negative one means that the step gives out energy. Single points in PySCF, in a triple-zeta basis with diffuse functions (quadruple zeta for CCSD(T)), on ωB97X-D3(BJ) structures, with a shared spin–orbit shift and, unless the value is vertical, zero-point energy. A member may never have been made. Each ion has the lowest form that any start reached. Other isomers weren't searched for, and may lie lower. The check that follows covers only the members that are marked as within it. On 16 measured thresholds of dissociative ionisation (of halomethanes, three hydrides and three carbonyls), ωB97M-V is off by a mean of 0.25 eV (2.1%), which passes the limit of 3% that was set beforehand, as do its trends."], "members": [{"member": "e⁻ + TaCl4Br → TaCl3Br⁺ + Cl + 2 e⁻", "ωB97M-V": 10.7, "PBE0-D3(BJ)": 10.68, "r²SCAN-D4": 10.7, "B2GP-PLYP-D3(BJ)": 10.65, "CCSD(T)": 10.64}, {"member": "e⁻ + MoCl4Br → MoCl3Br⁺ + Cl + 2 e⁻", "ωB97M-V": 10.56, "PBE0-D3(BJ)": 10.55, "r²SCAN-D4": 10.57, "B2GP-PLYP-D3(BJ)": 10.5, "CCSD(T)": 10.53}, {"member": "e⁻ + WCl4Br → WCl3Br⁺ + Cl + 2 e⁻", "ωB97M-V": 10.81, "PBE0-D3(BJ)": 10.77, "r²SCAN-D4": 10.78, "B2GP-PLYP-D3(BJ)": 10.75, "CCSD(T)": 10.76}], "agreement": {"margin": 0.05, "all methods": {"on_each_member's_sign": {"agree": 3, "disagree": 0}, "on_each_pair's_order": {"agree": 3, "disagree": 0}}, "PBE0-D3(BJ) against ωB97M-V": {"on_each_member's_sign": {"agree": 3, "disagree": 0}, "on_each_pair's_order": {"agree": 3, "disagree": 0}, "mean_difference": -0.0233, "mean_absolute_difference_as_percent_of_the_mean_size": 0.2, "mean_absolute_difference_in_changes_between_members_as_percent_of_their_mean_size": 12.0}, "r²SCAN-D4 against ωB97M-V": {"on_each_member's_sign": {"agree": 3, "disagree": 0}, "on_each_pair's_order": {"agree": 3, "disagree": 0}, "mean_difference": -0.00667, "mean_absolute_difference_as_percent_of_the_mean_size": 0.1, "mean_absolute_difference_in_changes_between_members_as_percent_of_their_mean_size": 16.0}, "B2GP-PLYP-D3(BJ) against ωB97M-V": {"on_each_member's_sign": {"agree": 3, "disagree": 0}, "on_each_pair's_order": {"agree": 3, "disagree": 0}, "mean_difference": -0.0567, "mean_absolute_difference_as_percent_of_the_mean_size": 0.5, "mean_absolute_difference_in_changes_between_members_as_percent_of_their_mean_size": 4.0}, "CCSD(T) against ωB97M-V": {"on_each_member's_sign": {"agree": 3, "disagree": 0}, "on_each_pair's_order": {"agree": 3, "disagree": 0}, "mean_difference": -0.0467, "mean_absolute_difference_as_percent_of_the_mean_size": 0.4, "mean_absolute_difference_in_changes_between_members_as_percent_of_their_mean_size": 12.0}}}, {"quantity": "the threshold at 0 K of dissociative attachment, with the electron on what remains, in eV", "methods_and_checks": ["A threshold is the least energy that an electron has to bring for the parts at rest, with no barrier or resonance calculated, and a negative one means that the step gives out energy. Single points in PySCF, in a triple-zeta basis with diffuse functions (quadruple zeta for CCSD(T)), on ωB97X-D3(BJ) structures, with a shared spin–orbit shift and, unless the value is vertical, zero-point energy. A member may never have been made. Each ion has the lowest form that any start reached. Other isomers weren't searched for, and may lie lower. Thresholds of attachment aren't checked against measurements."], "members": [{"member": "e⁻ + TaCl4Br → TaCl3Br⁻ + Cl", "note": "The singlet of TaCl3Br⁻ lies too close to its triplet to be sure of its spin.", "ωB97M-V": 1.49, "PBE0-D3(BJ)": 1.75, "r²SCAN-D4": 1.97, "B2GP-PLYP-D3(BJ)": 1.9, "CCSD(T)": 1.67}, {"member": "e⁻ + MoCl4Br → MoCl3Br⁻ + Cl", "note": "CCSD(T) is unsure, since its triples move it by 0.90 eV for this value.", "ωB97M-V": -1.27, "PBE0-D3(BJ)": -0.85, "r²SCAN-D4": -0.47, "B2GP-PLYP-D3(BJ)": -0.62, "CCSD(T)": -0.98}, {"member": "e⁻ + WCl4Br → WCl3Br⁻ + Cl", "note": "CCSD(T) is unsure, since its triples move it by 0.62 eV for this value.", "ωB97M-V": 0.28, "PBE0-D3(BJ)": 0.61, "r²SCAN-D4": 0.91, "B2GP-PLYP-D3(BJ)": 0.75, "CCSD(T)": 0.42}], "agreement": {"margin": 0.05, "all methods": {"on_each_member's_sign": {"agree": 3, "disagree": 0}, "on_each_pair's_order": {"agree": 3, "disagree": 0}}, "PBE0-D3(BJ) against ωB97M-V": {"on_each_member's_sign": {"agree": 3, "disagree": 0}, "on_each_pair's_order": {"agree": 3, "disagree": 0}, "mean_difference": 0.337, "mean_absolute_difference_as_percent_of_the_mean_size": 33.2, "mean_absolute_difference_in_changes_between_members_as_percent_of_their_mean_size": 5.8}, "r²SCAN-D4 against ωB97M-V": {"on_each_member's_sign": {"agree": 3, "disagree": 0}, "on_each_pair's_order": {"agree": 3, "disagree": 0}, "mean_difference": 0.637, "mean_absolute_difference_as_percent_of_the_mean_size": 62.8, "mean_absolute_difference_in_changes_between_members_as_percent_of_their_mean_size": 11.6}, "B2GP-PLYP-D3(BJ) against ωB97M-V": {"on_each_member's_sign": {"agree": 3, "disagree": 0}, "on_each_pair's_order": {"agree": 3, "disagree": 0}, "mean_difference": 0.51, "mean_absolute_difference_as_percent_of_the_mean_size": 50.3, "mean_absolute_difference_in_changes_between_members_as_percent_of_their_mean_size": 8.7}, "CCSD(T) against ωB97M-V": {"on_each_member's_sign": {"agree": 3, "disagree": 0}, "on_each_pair's_order": {"agree": 3, "disagree": 0}, "mean_difference": 0.203, "mean_absolute_difference_as_percent_of_the_mean_size": 20.1, "mean_absolute_difference_in_changes_between_members_as_percent_of_their_mean_size": 5.4}}}]}